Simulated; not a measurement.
{"formula": "Na8Ga2O7", "space_group": "P2_1/c", "property": "point defect", "of": {"defect": "Na vacancy", "site": ["Na", "4e", 0.1596, 0.5039, 0.4828]}, "method": {"name": "HSE06 supercell at one k-point, with the atoms held where r²SCAN left them after a search in PBEsol, and corrected for its size", "program": "VASP 6.6.1, with our DFT code for the band gap and the permittivities, and pydefect 0.10.1 for the correction", "known_error": "This sort of defect wasn't checked systematically, but donors' levels deeper than 0.1 eV were 0.3 eV from measured ones on average, and anion vacancies' 0.5 eV; it binds localised holes less deeply than our study in r²SCAN, by up to 2 eV in the widest gaps."}, "notes": ["Only the nearest neighbours are listed, so longer bonds may be left out.", "The remaining notes are on the crystal's structure and ground state.", "The gap in r²SCAN is typically 20 to 30% too narrow, by our tests."], "caution": "Some of these results are doubtful; see the notes after them.", "structure": {"cell": {"a": 8.611, "b": 10.914, "c": 9.969, "beta": 107.69}, "sites": [["Na", "4e", -0.0002, 0.2321, 0.1277], ["Na", "4e", 0.0687, 0.0281, 0.6434], ["Na", "4e", 0.1596, 0.5039, 0.4828], ["Na", "4e", 0.2132, 0.2502, 0.9294], ["Na", "4e", 0.2435, 0.5539, 0.7904], ["Na", "4e", 0.3824, 0.026, 0.5781], ["Na", "4e", 0.3946, 0.7402, 0.4679], ["Na", "4e", 0.4139, 0.0381, 0.8566], ["Ga", "4e", 0.1927, 0.7158, 0.154], ["Ga", "4e", 0.4068, 0.2026, 0.226], ["O", "4e", 0.0446, 0.6526, 0.6073], ["O", "4e", 0.1729, 0.616, 0.9976], ["O", "4e", 0.1784, 0.6184, 0.3013], ["O", "4e", 0.2503, 0.1757, 0.6834], ["O", "4e", 0.3979, 0.1115, 0.379], ["O", "4e", 0.394, 0.1106, 0.0675], ["O", "4e", 0.3971, 0.7021, 0.7175]], "relaxed_in": "r²SCAN", "starting_structure": "a measured one from the Crystallography Open Database"}, "values": {"host_band_gap_eV": 3.98, "stable_charges": [0, -1], "further_charges_may_be_stable": true, "transition_levels": [{"charges": "0/-1", "above_valence_band_eV": 0.87, "below_conduction_band_eV": 3.11}]}, "ground_state": {"method": "r²SCAN", "program": "our DFT code", "energy_above_hull_meV_per_atom": 0, "magnetic_order": "none"}, "notes_on_the_results": {"notes": ["Charges from +3 to −1 were calculated, in a supercell of 68 atoms whose images lie 8.6 Å apart. There, at one mean-value k-point, away from Γ, VASP relaxed 21 defect structures with PBEsol, and then, with r²SCAN, the best at each charge that the defect held. A relaxation stops, often at its first step in the second functional, once it is predicted to gain under 4 meV more in the first or 8 meV in the second, and that gain is counted. One that runs out of steps may have up to 50 meV left. The size correction (after Kumagai and Oba) uses a static permittivity of 7.4 to 9.9 by axis. Of three sites it is on the one that is lowest at a charge of −1, by 0.35 and 0.42 eV in PBEsol. Its other charges were started only there, and on another site its levels may differ. Of the eight sites that Na has, only three were calculated.", "VASP then ran HSE06 on two of the defect's structures and on the perfect cell, with the atoms held. Those are the states that were stable in r²SCAN or might become so, and the hybrid hasn't tested any other charge. The valence-band top is the perfect cell's highest level, moved by r²SCAN's step from its k-point to the true top, and the gap of 4.0 eV is HSE06's by our DFT code.", "As the Fermi level rises through the gap, the defect's charge goes from 0 to −1. (0/−1) lies 0.87 eV above the valence-band top and 3.11 eV below the conduction-band bottom. No positive state was found to be stable in the gap (but no starting structure put a second hole into the first one's distortion).", "Counting from the valence-band top, the study from r²SCAN's energies, in the same gap, has (0/−1) at 1.64 eV. That study's energy at a charge of 0 isn't plain r²SCAN's, whose self-interaction tends to spread a carrier. The trapped hole's energy is taken from its orbital, as calculated in the same structure without that carrier.", "At a charge of −1, one Na atom nearby moves 1.2 Å, to lie between two empty sites, and then has 4 O at 2.26 to 2.39 Å. At a charge of 0, with one unpaired electron and 92% of the atoms' spin on two O, one Na atom nearby moves 1.2 Å, to lie between two empty sites, and then has 4 O at 2.27 to 2.37 Å.", "With self-interaction taken out, the study in r²SCAN traps a hole 1.64 eV from the valence-band top, at a charge of 0. Methods can differ by half an eV or more on such a carrier, even on one structure.", "The study in r²SCAN has these doubts, which the hybrid hasn't tested. With the Fermi level at the valence-band top, Ga on Na's site and a distant vacancy of Ga together cost 1.1 eV less, so there this vacancy may turn into such a pair.", "HSE06 often makes so wide a gap too narrow, by a few tenths of an eV or, in the widest, by over 2 eV, so levels may lie further from one edge or both than is given, and one just inside the true gap may be missed."]}, "run_times": {"this_property": ["Our DFT code, r²SCAN single point (68 atoms, 12 k-points): 8 s on 16 vCPUs (AMD EPYC).", "Our DFT code, HSE06 single point with band energies (68 atoms, 12 k-points, bands at 1 k-point): 4.1 min on 32 vCPUs (AMD EPYC).", "Our DFT code, r²SCAN single point with band energies (68 atoms, 24 k-points, bands at 4 k-points): 17 s on 16 vCPUs (AMD EPYC).", "Our DFT code, r²SCAN DFPT Γ-point phonons, permittivity and Born charges with their ground state (68 atoms, 12 k-points, further k-points of its own for the field's response): 6.3 min on 16 vCPUs (AMD EPYC).", "pydefect, finite-size charge corrections, 28 runs: 1 to 4 s each on 4 vCPUs, summing to 63 s.", "Its runs, timed or not, include those on the perfect crystal, and the semilocal search for the defect's structures."]}}